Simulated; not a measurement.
{"material": "amorphous Si₇₆C₂₄ at 2.428 g/cm³", "family": "covalent amorphous films", "design": {"base": "Si", "second": "C", "second_percent": 24, "third": null, "third_percent": 0, "fourth": null, "fourth_percent": 0, "packing": 100}, "nominal_atomic_percent": {"C": 24.0, "Si": 76.0}, "method": "One cell of this glass, which learned potentials quenched from the melt and DFT then relaxed. One cell's values scatter about the glass's. Springs hindered gas molecules from forming while it was hot, and where there is Si they also hinder any O from bonding to C or H. The density is an input. So fast a quench leaves far more dangling bonds than a real film has, and the composition may really crystallise or unmix. VASP then calculated the cells in r²SCAN+rVV10 at one k-point, without spin. A cell counts as relaxed if no force is over 0.15 eV/Å. A learned potential proposes how the ions follow a strain or a field, and directions in which it slides are pinned. That can leave one cell's modulus a fifth too high. The moduli are Voigt's averages, an upper bound. Neighbours are counted within 0.4 Å of the sum of their covalent radii but not across four-membered rings, and their means are over the atoms other than hydrogen. The mean bond length averages each kind of bond's median, and leaves out bonds to hydrogen. The formation energy is from the elements' crystals and molecules, whose runs had their own cutoff and k-meshes, with no correction. The electrons' responses are plain r²SCAN's. The spectrum is of independent electrons on a finer mesh, with the empty bands raised by HSE06's shift. The index is at 633 nm, from ε∞ in a finite field, with that spectrum's dispersion. A defect's absorption can pull a cell's index below √ε∞.", "check_against_measurements": {"summary": "Against measurements on deposited films, at their measured densities, this method's mean error, and its root-mean-square error in a change, were: Young's modulus 15% high and 31% (9 cases, and 4 with no value); index 31% high and 76% (10 cases, and 7 with no value); dielectric constant κ 4% low and 23% (13 cases, and 1 with no value). Over amorphous materials of all sorts, they were 1% high and 2% for 50 bond lengths, and 1% high and 13% for 53 coordination numbers. The index did no better than predicting no change. No formation energy or thermal conductivity was compared.", "properties": {"Young's modulus": {"bar": "missed, with an error in a change of 31%, against a bar of 22% and 143% for predicting no change", "least_change_taken_as_resolved": "37%"}, "dielectric constant κ": {"bar": "missed, with an error in a change of 23%, against a bar of 15% and 40% for predicting no change", "least_change_taken_as_resolved": "27%"}, "mean bond length": {"bar": "missed, with an error in a change of 2.7% among films, against a bar of 2% and 22% for predicting no change", "least_change_taken_as_resolved": "4%"}, "mean coordination number": {"bar": "missed, with an error in a change of 13% (15% among films), against a bar of 10% and 69% for predicting no change", "least_change_taken_as_resolved": "17%"}}, "failed": {"refractive index": "an error in a change of 76%, against a bar of 3.5% and 18% for predicting no change"}}, "atoms_in_the_cell": {"C": 24, "Si": 76}, "density_g_per_cm3": 2.428, "youngs_modulus_gpa": 153.093, "mean_coordination": 3.88, "mean_bond_length_angstrom": 2.174, "formation_energy_ev_per_atom": 0.267, "pressure_gpa": -5.846, "bulk_modulus_gpa": 79.061, "shear_modulus_gpa": 65.02, "hse06_gap_between_levels_at_gamma_ev": 0.569, "failures": ["It gave no response to a field. Its gap in r²SCAN is under 0.25 eV, which is too narrow for a finite field."], "structure_from_the_learned_potential": {"cubic_cell_side_angstrom": 11.833, "positions_angstrom": {"C": [[6.092, 1.829, 9.994], [0.557, 4.431, 5.972], [0.523, 3.584, 1.565], [2.115, 1.298, 3.078], [8.7, 3.383, 9.14], [1.443, 10.876, 7.111], [8.351, 6.112, 7.634], [1.621, 1.772, 6.04], [4.301, 0.82, 7.38], [11.011, 2.09, 4.0], [4.064, 8.251, 10.412], [5.812, 4.656, 9.039], [4.829, 11.277, 2.476], [6.185, 4.695, 4.647], [6.688, 2.644, 6.961], [3.325, 11.121, 4.942], [11.409, 0.69, 1.287], [10.781, 5.25, 3.503], [2.752, 0.554, 0.248], [5.07, 1.826, 4.527], [1.97, 10.353, 1.992], [3.08, 4.092, 3.881], [9.231, 3.947, 5.843], [3.922, 3.836, 6.677]], "Si": [[10.651, 8.628, 2.377], [0.97, 6.254, 5.687], [11.194, 11.08, 10.133], [2.788, 0.06, 10.245], [3.874, 0.566, 3.73], [4.353, 1.518, 9.161], [11.658, 4.108, 7.744], [2.725, 0.256, 6.451], [0.033, 5.376, 1.902], [5.462, 2.923, 11.502], [7.499, 0.965, 6.612], [3.674, 10.886, 1.06], [8.326, 9.198, 6.003], [4.791, 10.039, 5.514], [7.655, 0.759, 10.583], [5.212, 9.509, 3.302], [2.526, 5.669, 9.289], [5.789, 5.234, 10.859], [10.815, 6.928, 4.418], [5.085, 7.955, 8.735], [0.412, 9.046, 10.832], [0.93, 8.916, 1.293], [1.163, 7.172, 7.868], [2.151, 9.927, 3.91], [9.788, 0.693, 7.162], [7.139, 8.289, 2.901], [3.639, 6.583, 11.161], [0.921, 0.026, 8.662], [2.115, 6.888, 1.374], [6.358, 6.039, 7.898], [7.97, 11.092, 0.694], [4.948, 2.268, 6.355], [3.964, 8.194, 6.697], [5.12, 9.533, 11.32], [8.725, 6.86, 5.824], [10.815, 3.863, 4.859], [8.826, 3.229, 1.318], [6.487, 0.289, 2.216], [10.986, 2.348, 2.135], [9.101, 5.251, 2.572], [10.065, 11.278, 1.954], [7.96, 6.82, 11.228], [0.186, 1.826, 7.401], [9.173, 2.591, 10.743], [0.469, 10.739, 5.412], [2.246, 3.099, 2.441], [5.696, 11.367, 7.259], [9.969, 10.818, 5.567], [11.327, 7.102, 9.613], [3.303, 7.906, 3.229], [0.788, 1.159, 4.473], [6.914, 3.124, 8.798], [6.136, 9.98, 9.108], [1.431, 0.28, 1.614], [7.356, 6.084, 3.989], [4.964, 5.334, 5.99], [7.523, 3.465, 5.444], [7.138, 8.78, 0.556], [0.933, 3.18, 11.544], [9.312, 4.388, 7.672], [3.13, 5.981, 4.543], [6.475, 2.63, 1.755], [5.049, 3.5, 3.675], [2.176, 9.255, 7.681], [11.261, 1.293, 11.309], [9.879, 6.739, 0.974], [9.14, 11.401, 9.107], [9.602, 0.703, 3.96], [2.28, 3.52, 5.688], [3.171, 2.437, 0.291], [0.462, 4.895, 9.903], [7.134, 1.3, 4.294], [4.051, 3.983, 8.563], [8.277, 9.389, 8.357], [8.953, 7.234, 9.08], [2.637, 9.451, 9.954]]}}, "structure_relaxed_by_dft": {"cubic_cell_side_angstrom": 11.833, "positions_angstrom": {"C": [[6.066, 1.799, 10.003], [0.564, 4.439, 5.966], [0.52, 3.576, 1.53], [2.116, 1.312, 3.067], [8.692, 3.344, 9.126], [1.4, 10.89, 7.102], [8.331, 6.098, 7.648], [1.596, 1.775, 6.048], [4.273, 0.805, 7.376], [11.007, 2.108, 3.992], [4.055, 8.246, 10.475], [5.786, 4.623, 9.067], [4.828, 11.275, 2.468], [6.221, 4.658, 4.64], [6.672, 2.627, 6.959], [3.296, 11.14, 4.931], [11.412, 0.699, 1.27], [10.806, 5.246, 3.473], [2.741, 0.58, 0.243], [5.093, 1.814, 4.51], [1.972, 10.352, 1.978], [3.099, 4.091, 3.88], [9.227, 4.014, 5.823], [3.911, 3.819, 6.677]], "Si": [[10.686, 8.622, 2.371], [0.992, 6.266, 5.668], [11.137, 11.056, 10.117], [2.737, 0.063, 10.239], [3.852, 0.567, 3.705], [4.318, 1.502, 9.165], [11.651, 4.126, 7.732], [2.697, 0.256, 6.449], [0.057, 5.374, 1.873], [5.469, 2.898, 11.521], [7.49, 0.931, 6.652], [3.666, 10.905, 1.049], [8.407, 9.063, 5.68], [4.824, 10.156, 5.435], [7.636, 0.736, 10.581], [5.179, 9.469, 3.261], [2.525, 5.654, 9.31], [5.788, 5.23, 10.897], [10.851, 6.93, 4.394], [5.192, 7.882, 8.907], [0.392, 9.054, 10.834], [0.938, 8.906, 1.273], [1.234, 7.165, 7.838], [2.125, 9.926, 3.885], [9.78, 0.704, 7.201], [7.188, 8.345, 3.109], [3.615, 6.557, 11.203], [0.857, 0.034, 8.66], [2.117, 6.878, 1.387], [6.356, 5.987, 7.906], [7.982, 11.099, 0.676], [4.932, 2.253, 6.356], [4.183, 8.651, 7.034], [5.122, 9.514, 11.414], [8.793, 6.69, 5.812], [10.817, 3.884, 4.837], [8.825, 3.226, 1.283], [6.511, 0.251, 2.235], [10.983, 2.364, 2.115], [9.116, 5.252, 2.538], [10.064, 11.291, 1.919], [7.975, 6.885, 11.22], [0.164, 1.847, 7.415], [9.172, 2.548, 10.731], [0.451, 10.737, 5.374], [2.248, 3.114, 2.424], [5.682, 11.369, 7.288], [9.976, 10.835, 5.595], [11.336, 7.14, 9.547], [3.277, 7.907, 3.244], [0.796, 1.175, 4.461], [6.904, 3.098, 8.814], [6.129, 10.007, 9.158], [1.425, 0.286, 1.603], [7.392, 6.053, 4.003], [4.986, 5.297, 5.985], [7.53, 3.475, 5.477], [7.177, 8.809, 0.67], [0.916, 3.183, 11.491], [9.311, 4.377, 7.705], [3.173, 5.976, 4.553], [6.507, 2.594, 1.749], [5.071, 3.488, 3.639], [2.13, 9.305, 7.748], [11.239, 1.299, 11.275], [9.897, 6.738, 0.955], [9.066, 11.358, 9.07], [9.658, 0.685, 3.942], [2.269, 3.52, 5.692], [3.164, 2.467, 0.262], [0.437, 4.916, 9.889], [7.046, 1.16, 4.372], [4.021, 3.955, 8.572], [8.165, 9.407, 8.145], [8.938, 7.305, 9.019], [2.628, 9.472, 10.01]]}}, "run_times": ["melt and quenches on learned NEPs in LAMMPS, and an anneal on PET-MAD-S 1.6, 6 runs (100 atoms): 2,297 to 5,523 s each on 4 vCPUs (AMD EPYC, Intel Xeon).", "r²SCAN+rVV10 relaxation in VASP, 6 runs (100 atoms): 609 to 1,832 s each on 16 vCPUs (AMD EPYC).", "r²SCAN response to a field in VASP, with no result, 2 runs: 88 to 93 s each on 16 vCPUs (AMD EPYC).", "r²SCAN+rVV10 elastic constants in VASP, 6 runs (100 atoms): 712 to 1,695 s each on 16 vCPUs (AMD EPYC).", "HSE06 levels in VASP, 4 runs (100 atoms): 81 to 181 s each on 16 vCPUs (AMD EPYC, Intel Xeon).", "r²SCAN optical spectrum in VASP, 4 runs (100 atoms): 541 to 706 s each on 16 vCPUs (AMD EPYC).", "r²SCAN response to a field in VASP, 2 runs (100 atoms): 2,587 to 2,771 s each on 16 vCPUs (AMD EPYC).", "r²SCAN+rVV10 force constants in VASP, 2 runs (100 atoms): 823 to 866 s each on 16 vCPUs (AMD EPYC)."]}